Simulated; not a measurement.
{"material": "amorphous SiO₂/largely crystalline HfO₂ with an oxide layer of 50% Bi and 50% Sc, at 3.6×10¹⁴ cations/cm²", "family": "thinner and thicker dipole layers between amorphous silica and largely crystalline hafnia", "design": {"dopant": "Sc", "codopant": "Bi", "share": 50, "cations": 4}, "added_cations_1e14_per_cm2": {"Bi": 1.81, "Sc": 1.81}, "method": "Learned potentials made this structure. NEP89 quenched the two films, and PET-MAD relaxed them, and then, with every mass set to 25 u, melted the middle of the stack at 5000 K, held it at 3200 K for 4.5 ps, cooled it to 1400 K in 9 ps and then to 100 K, and relaxed it. r²SCAN at 500 eV (PAW, Γ point, dipole correction) then relaxed it for up to 12 steps, towards 0.12 eV/Å. Atoms tagged 0 stayed where the potentials put them, and those tagged 2 moved as one body. The undoped stacks' and crystalline oxides' values were calculated beforehand in the DFT code, with the same PAW files. A threshold shift is the vacuum step of a blank, which is the same stack with a layer of HfO₂, less this stack's. The blank's layer has as many cations as this one. What HSE06 adds to the blank is taken from a blank with eight. No cell was tested for whether bonds still join the silica to the hafnia.", "check_against_measurements": "At this dose the method failed its check. With La, Al and Y, mean shifts from the blank were 0.165 V off, where predicting no shift gives 0.166, though the three came out in the measured order. From the stack with no layer, which wasn't the check's zero, they were 0.05 V off. The measured values were interpolated or scaled from other doses, and the other elements and quantities are unchecked at this one. No measured shift was compared for Bi. Measured with Sc alone, in other stacks: −0.05 V for a whole film of its oxide, with fixed charge taken out (Adachi et al., ECS Transactions 11(4), 157, 2007).", "limits": "There is no silicon channel, gate metal or fixed charge, and the layer was put at the interface by hand. The potentials have no explicit long-range electrostatics. PET-MAD's energies favour large dipoles more than r²SCAN's do, so it probably exaggerates differences between layers. The slab's free faces can set its gap. The melt's height is fixed by an assumed volume for each oxide, which the added thickness mostly repeats.", "note": "This is one small glass. Its step scatters from glass to glass by 0.6 to 1.2 V, depending on the layer, so only the mean of many is a prediction. A state's shares are as the DFT code divides it among the atoms, and another division would give other shares.", "zero_of_the_shifts": "The blank only adds HfO₂ to HfO₂, which should shift nothing, yet its vacuum step lies 0.21 ± 0.05 V from that of the stack with no layer, for an unknown cause. So the zero of these shifts is unsure by about that much, and those from the blank were mostly more negative than the measured ones.", "threshold_shift_of_all_cells_V": {"mean": -0.332, "standard_error": 0.062, "cells": 126, "mean_from_the_stack_with_no_layer": -0.119}, "r2SCAN": {"vacuum_step_hafnia_less_silica_eV": -1.127, "slab_gap_eV": 3.881, "highest_filled_state_shares": {"O": 0.95, "Si": 0.0, "Hf": 0.05, "Sc": 0.0, "Bi": 0.0}, "lowest_empty_state_shares": {"O": 0.45, "Si": 0.04, "Hf": 0.05, "Sc": 0.04, "Bi": 0.42}, "threshold_shift_V": 0.211, "largest_force_left_eV_per_angstrom": 0.09, "dopants": {"Bi": {"effective_coordination_number": 3.06, "oxygen_bond_angstrom": 2.157, "share_of_its_oxygens_on_Si": 0.57, "share_of_its_oxygens_on_Hf": 0.57}, "Sc": {"effective_coordination_number": 3.88, "oxygen_bond_angstrom": 2.009, "share_of_its_oxygens_on_Si": 0.5, "share_of_its_oxygens_on_Hf": 0.62}}, "Si_O_Si_bridges": 41, "oxygens_on_one_Si": 14, "O_O_bonds": 0}, "structure_from_the_learned_potentials": {"cell_angstrom": [10.5, 10.5, 28.0], "elements": "O Si O O O O O O Si Si O O O Si O O O Si O O Si O O O Si Si O Si Si Si Si O O O O O O Si Si O Si O Si O O O O O Si Si O O O Si O O O Si O O Si O Si O O Si Si O O O O O Hf O O O Hf O O O O O O O O O Hf O Hf O O O O O O O Hf O O O O O Hf O Hf O O O Hf O Hf Hf Hf O O O Hf O Hf Hf O O O Hf Hf O Hf O Hf O O Hf O O O Hf O Hf Hf Hf O Hf O O O O O O Sc O Bi Sc O Bi", "tags": "1100001100011111010100011011000110001000100101011100010010010101011010002121112222112222121221221112211112122222121211112112212221221111121221111111111111", "positions_angstrom": [[9.719, 4.277, 12.018], [0.766, 1.187, 9.375], [7.84, 9.416, 5.758], [8.157, 5.403, 7.547], [1.144, 0.239, 6.005], [3.814, 4.537, 5.745], [6.814, 8.714, 10.385], [6.69, 0.805, 9.844], [5.002, 1.686, 6.28], [2.759, 5.348, 6.708], [5.724, 2.92, 5.534], [1.295, 2.55, 15.667], [4.397, 9.84, 9.881], [3.981, 0.51, 15.237], [5.964, 7.013, 12.239], [4.831, 4.563, 12.734], [7.448, 3.324, 9.056], [9.534, 5.692, 11.227], [1.737, 1.59, 8.127], [3.271, 10.2, 12.249], [8.158, 5.497, 5.92], [0.932, 2.723, 5.807], [3.029, 6.828, 6.126], [9.349, 5.209, 9.717], [0.79, 8.061, 11.247], [9.995, 9.21, 8.81], [10.063, 8.588, 10.282], [10.177, 2.74, 11.872], [6.322, 9.556, 6.324], [4.019, 7.942, 6.742], [8.679, 4.283, 8.598], [5.142, 5.7, 10.154], [0.458, 6.478, 11.486], [1.177, 5.092, 6.607], [6.14, 9.698, 7.942], [0.122, 8.522, 5.762], [8.958, 1.69, 12.181], [4.744, 5.787, 8.604], [5.435, 4.437, 5.989], [9.903, 0.354, 8.86], [5.715, 5.501, 11.672], [5.652, 0.36, 5.664], [0.051, 3.935, 6.385], [7.057, 4.574, 11.63], [9.838, 3.474, 7.779], [5.23, 2.821, 10.373], [8.956, 8.503, 7.798], [1.757, 0.294, 10.338], [3.021, 9.763, 10.725], [6.193, 2.259, 9.208], [4.578, 7.365, 8.179], [5.369, 8.294, 5.91], [9.338, 4.465, 5.431], [7.24, 7.935, 11.768], [8.583, 6.984, 5.52], [2.973, 9.179, 6.652], [0.275, 2.382, 10.391], [1.333, 9.26, 6.609], [5.412, 1.902, 7.826], [0.813, 2.476, 13.063], [9.041, 8.372, 6.176], [4.21, 1.952, 14.473], [1.845, 1.586, 6.507], [7.647, 9.061, 12.858], [5.596, 4.886, 7.551], [1.157, 3.553, 14.407], [5.998, 9.846, 9.536], [3.397, 1.702, 6.098], [2.288, 8.29, 10.624], [3.217, 5.222, 8.291], [0.969, 8.95, 8.165], [6.674, 5.241, 5.29], [6.399, 7.803, 22.283], [10.459, 4.611, 14.632], [10.356, 6.064, 22.657], [2.368, 0.098, 14.966], [8.505, 0.247, 13.493], [4.023, 2.549, 19.088], [2.298, 9.561, 22.704], [5.102, 9.552, 22.653], [2.616, 4.305, 20.88], [10.397, 4.316, 20.693], [6.692, 8.206, 17.341], [1.167, 4.815, 17.714], [2.298, 6.055, 22.698], [7.872, 0.806, 20.892], [6.398, 0.804, 22.28], [7.544, 9.557, 22.71], [7.486, 2.628, 16.237], [10.403, 0.808, 20.696], [8.52, 4.381, 16.957], [10.348, 2.568, 22.647], [2.622, 0.806, 20.889], [3.982, 4.644, 16.648], [5.153, 7.798, 20.695], [7.875, 7.81, 20.899], [10.278, 8.051, 18.438], [1.627, 7.649, 18.244], [4.207, 7.509, 16.798], [5.145, 4.302, 20.687], [2.292, 2.56, 22.699], [9.561, 7.288, 16.639], [5.162, 0.953, 18.451], [6.864, 6.6, 15.268], [0.627, 0.742, 16.037], [10.405, 7.822, 20.704], [0.68, 8.914, 12.609], [7.869, 4.312, 20.887], [3.736, 6.055, 21.17], [7.539, 2.557, 22.698], [8.987, 6.06, 21.183], [1.148, 4.309, 22.277], [2.52, 6.248, 17.179], [5.151, 0.799, 20.692], [10.25, 0.073, 14.4], [5.101, 6.048, 22.649], [5.171, 7.714, 18.561], [8.861, 9.364, 19.153], [7.717, 6.349, 16.968], [4.391, 3.893, 14.797], [5.097, 2.556, 22.646], [9.386, 1.649, 16.617], [4.961, 9.827, 14.801], [1.154, 7.81, 22.287], [1.149, 0.809, 22.281], [3.819, 6.069, 19.007], [3.738, 9.556, 21.175], [7.544, 6.053, 22.708], [8.982, 2.561, 21.173], [6.323, 5.826, 18.364], [10.354, 9.568, 22.668], [3.732, 2.556, 21.169], [0.185, 10.094, 17.617], [4.469, 9.58, 18.989], [4.089, 0.808, 16.822], [9.009, 0.71, 18.402], [8.443, 6.832, 11.633], [6.394, 4.305, 22.275], [9.963, 4.387, 18.458], [8.991, 9.561, 21.187], [2.623, 7.808, 20.892], [4.92, 4.314, 18.482], [7.467, 1.16, 14.763], [9.236, 6.196, 18.978], [7.123, 0.771, 17.802], [2.545, 4.267, 14.107], [1.808, 6.845, 15.436], [6.049, 2.952, 17.579], [1.59, 0.112, 13.1], [9.203, 2.592, 19.092], [10.474, 6.731, 14.637], [5.635, 8.147, 15.565], [6.414, 3.635, 14.89], [6.182, 2.781, 12.282]]}, "structure_after_r2SCAN": {"cell_angstrom": [10.5, 10.5, 28.0], "elements": "O Si O O O O O O Si Si O O O Si O O O Si O O Si O O O Si Si O Si Si Si Si O O O O O O Si Si O Si O Si O O O O O Si Si O O O Si O O O Si O O Si O Si O O Si Si O O O O O Hf O O O Hf O O O O O O O O O Hf O Hf O O O O O O O Hf O O O O O Hf O Hf O O O Hf O Hf Hf Hf O O O Hf O Hf Hf O O O Hf Hf O Hf O Hf O O Hf O O O Hf O Hf Hf Hf O Hf O O O O O O Sc O Bi Sc O Bi", "tags": "1100001100011111010100011011000110001000100101011100010010010101011010002121112222112222121221221112211112122222121211112112212221221111121221111111111111", "positions_angstrom": [[9.668, 4.284, 11.978], [0.76, 1.189, 9.369], [7.84, 9.416, 5.758], [8.157, 5.403, 7.547], [1.144, 0.239, 6.005], [3.814, 4.537, 5.745], [6.81, 8.73, 10.369], [6.674, 0.811, 9.846], [5.002, 1.686, 6.28], [2.759, 5.348, 6.708], [5.724, 2.92, 5.534], [1.311, 2.657, 15.599], [4.378, 9.84, 9.857], [3.926, 0.645, 15.037], [5.934, 7.053, 12.214], [4.754, 4.641, 12.687], [7.448, 3.324, 9.056], [9.507, 5.702, 11.202], [1.737, 1.59, 8.127], [3.243, 10.163, 12.229], [8.158, 5.497, 5.92], [0.932, 2.723, 5.807], [3.029, 6.828, 6.126], [9.35, 5.233, 9.69], [0.782, 8.046, 11.234], [9.995, 9.21, 8.81], [10.058, 8.579, 10.272], [10.136, 2.754, 11.826], [6.322, 9.556, 6.324], [4.019, 7.942, 6.742], [8.679, 4.283, 8.598], [5.166, 5.715, 10.137], [0.44, 6.467, 11.478], [1.177, 5.092, 6.607], [6.14, 9.698, 7.942], [0.122, 8.522, 5.762], [8.917, 1.706, 12.115], [4.744, 5.787, 8.604], [5.435, 4.437, 5.989], [9.903, 0.354, 8.86], [5.698, 5.531, 11.666], [5.652, 0.36, 5.664], [0.051, 3.935, 6.385], [7.03, 4.601, 11.68], [9.838, 3.474, 7.779], [5.224, 2.839, 10.384], [8.956, 8.503, 7.798], [1.734, 0.286, 10.343], [3.007, 9.742, 10.704], [6.175, 2.272, 9.223], [4.578, 7.365, 8.179], [5.369, 8.294, 5.91], [9.338, 4.465, 5.431], [7.222, 7.951, 11.75], [8.583, 6.984, 5.52], [2.973, 9.179, 6.652], [0.264, 2.394, 10.361], [1.333, 9.26, 6.609], [5.412, 1.902, 7.826], [0.755, 2.511, 13.024], [9.041, 8.372, 6.176], [4.08, 2.06, 14.206], [1.845, 1.586, 6.507], [7.63, 9.058, 12.856], [5.596, 4.886, 7.551], [1.075, 3.632, 14.331], [5.986, 9.859, 9.53], [3.397, 1.702, 6.098], [2.271, 8.272, 10.596], [3.217, 5.222, 8.291], [0.969, 8.95, 8.165], [6.674, 5.241, 5.29], [6.187, 7.988, 22.084], [10.338, 4.636, 14.576], [10.144, 6.249, 22.457], [2.317, 0.192, 14.86], [8.46, 0.282, 13.441], [3.843, 2.715, 18.886], [2.085, 9.746, 22.505], [4.89, 9.737, 22.454], [2.404, 4.49, 20.681], [10.184, 4.501, 20.494], [6.498, 8.362, 17.116], [0.995, 4.974, 17.545], [2.086, 6.24, 22.498], [7.66, 0.991, 20.693], [6.186, 0.988, 22.081], [7.332, 9.742, 22.51], [7.396, 2.739, 16.154], [10.191, 0.992, 20.497], [8.352, 4.542, 16.799], [10.136, 2.753, 22.448], [2.41, 0.99, 20.689], [3.831, 4.803, 16.477], [4.941, 7.982, 20.496], [7.662, 7.995, 20.7], [10.113, 8.21, 18.258], [1.453, 7.803, 18.029], [4.017, 7.671, 16.581], [4.933, 4.487, 20.488], [2.08, 2.744, 22.499], [9.363, 7.464, 16.457], [5.056, 1.16, 18.28], [6.647, 6.623, 15.142], [0.588, 0.861, 15.936], [10.192, 8.006, 20.505], [0.661, 8.888, 12.599], [7.656, 4.496, 20.688], [3.524, 6.239, 20.971], [7.327, 2.742, 22.499], [8.774, 6.245, 20.984], [0.936, 4.494, 22.077], [2.347, 6.394, 16.984], [4.939, 0.984, 20.493], [10.206, 0.135, 14.322], [4.889, 6.233, 22.449], [4.969, 7.902, 18.348], [8.679, 9.529, 18.945], [7.53, 6.498, 16.836], [4.244, 4.002, 14.656], [4.885, 2.74, 22.446], [9.352, 1.811, 16.475], [4.915, 9.97, 14.61], [0.942, 7.995, 22.087], [0.937, 0.994, 22.082], [3.62, 6.249, 18.808], [3.526, 9.741, 20.976], [7.332, 6.238, 22.508], [8.77, 2.746, 20.974], [6.137, 6.022, 18.233], [10.142, 9.753, 22.468], [3.52, 2.741, 20.97], [0.115, 10.248, 17.519], [4.313, 9.779, 18.771], [4.092, 1.025, 16.596], [8.944, 0.88, 18.256], [8.42, 6.845, 11.603], [6.182, 4.489, 22.076], [9.796, 4.559, 18.293], [8.778, 9.745, 20.988], [2.411, 7.993, 20.692], [4.747, 4.489, 18.312], [7.434, 1.248, 14.664], [9.045, 6.368, 18.786], [7.05, 0.993, 17.617], [2.418, 4.399, 13.955], [1.612, 6.954, 15.24], [5.945, 3.149, 17.481], [1.537, 0.135, 13.002], [9.009, 2.784, 18.907], [10.274, 6.767, 14.483], [5.472, 8.229, 15.342], [6.276, 3.639, 14.753], [6.16, 2.802, 12.346]]}, "run_times": ["melt and quench of 2 cells with the learned potential PET-MAD, 64 runs (154 atoms): 2,175 to 4,203 s each on 4 vCPUs (AMD EPYC, Intel Xeon).", "r²SCAN relaxation, 128 runs (154 atoms): 75 to 1,168 s each on 16 vCPUs (AMD EPYC, Intel Xeon).", "HSE06 single point, 4 runs (154 atoms): 345 to 671 s each on 16 vCPUs (AMD EPYC, Intel Xeon)."]}